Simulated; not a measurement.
{"formula": "ZrTa2NbB4", "space_group": "Pmm2", "property": "optical response and colour of a metal", "method": {"name": "r²SCAN", "program": "dft", "known_error": "In our tests on 21 metals, its reflectance near 633 nm missed the measured one by 4 percentage points in the median, but by 19 to 28 in copper, TiN and AuAl₂, and in an earlier test by 38 in VN."}, "notes": ["The spectrum is that of independent particles, without local fields or spin–orbit coupling. The free electrons' damping isn't calculated, but taken as 0.1 eV. The transitions between bands are smeared by 0.1 eV, and their lifetimes, which would smooth peaks and dips, are left out.", "A reflectance is a flat surface's at normal incidence, and the colour is that of its mirror reflection in daylight. They and ε are means over polarisations. The film is free-standing and has that mean ε, and the sunlight is AM1.5G. The sphere is far smaller than the wavelength, and a value for a range is a mean over photon energy.", "The lowest plasmon is taken as the first energy at which ε₁ rises through zero with an ε₂ under 2, or under 5 if that zero is sharp. The strongest peak of energy loss can lie far higher. Over 8 eV ε₁ often grazes zero, so the plasmon can be many eV wide, and another zero could have counted. Its energy hasn't been tested against measurement."], "values": {"unscreened_plasma_energy_of_free_electrons_eV": 3.89, "least_unscreened_plasma_energy_over_polarisations_eV": 2.94, "polarisation_of_plasmon_and_onset": "along a", "lowest_plasmon_eV": 21.8, "interband_onset_eV": null, "reflectance_percent": {"450 nm": 44, "550 nm": 47, "633 nm": 52, "650 nm": 53}, "permittivity_at_633_nm": {"ε1": 1.7, "ε2": 19}, "interband_ε2": {"0.5 eV": 32, "0.75 eV": 28, "1 eV": 30, "1.25 eV": 31, "1.5 eV": 28, "2 eV": 18, "3 eV": 15, "5 eV": 13}, "colour_CIELAB": {"L*": 75, "a*": 2, "b*": 3, "C*": 4}, "sunlight_absorbed_by_an_opaque_piece_percent": 46, "daylight_through_a_10_nm_film_percent": 26, "width_of_hyperbolic_range_eV": 0.0, "absorption_of_a_small_sphere_in_water_um2_per_um3": {"400 to 700 nm": 13, "700 to 1350 nm": 4.6}, "mean_interband_ε2_from_800_to_2500_nm": 29}, "structure": {"cell": {"a": 3.174, "b": 3.329, "c": 8.94}, "sites": [["Zr", "1a", 0, 0, 0], ["Ta", "1c", 0.5, 0, 0.2963], ["Ta", "1d", 0.5, 0.5, 0.7829], ["Nb", "1b", 0, 0.5, 0.5011], ["B", "1a", 0, 0, 0.7008], ["B", "1b", 0, 0.5, 0.2126], ["B", "1c", 0.5, 0, 0.586], ["B", "1d", 0.5, 0.5, 0.104]], "relaxed_in": "r²SCAN", "starting_structure": "a calculated one, made by putting other elements into a structure from the Materials Project or the Crystallography Open Database and relaxing it with the learned potential PET-OMat"}, "ground_state": {"method": "r²SCAN", "program": "dft", "energy_above_hull_meV_per_atom": 26, "magnetic_order": "none"}, "notes_on_the_results": {"notes": ["The free electrons' plasma energy is 3.89 eV (4.9 along a, 3.6 along b and 2.9 along c). The plasmon is given for light polarised along a, where the crystal conducts best. That polarisation's ε₁ first rises through zero at 2.07 eV, but with an ε₂ of 13 that is too damped to count as a plasmon. The lowest zero that is sharp, or has little loss, is the plasmon at 21.80 eV.", "For light polarised along a, the ε₂ of the transitions between bands is already over 1 at 0.3 eV, the lowest energy that is looked at, so no onset is given. A clear window, in which it stays under 1 just above the plasmon, is looked for only where the plasmon lies under 5 eV.", "At 633 nm, by axis, ε is −2.0 + 14i along a, 3.2 + 20i along b and 3.9 + 23i along c. Depending on the polarisation, it reflects 51% along a, 51% along b and 53% along c, a contrast of 2 points.", "The absorption of a small sphere of it in water has no strong, clear peak between 0.5 and 5 eV, but rises to 37 μm² per μm³ by 5 eV. The sphere's plasmon needs ε₁ near −3.5 and a small ε₂.", "From 0.52 eV to 2.07 eV, ε₁ is negative for one polarisation and positive for another, and that is the widest of several such stretches. But to count as hyperbolic it has to be larger in size than ε₂ in both, and no such range is 0.05 eV wide. Within that stretch it comes nearest at 0.79 eV, where ε is −15 + 29i along a, 5.9 + 35i along b and 16 + 31i along c."]}, "run_times": {"this_property": ["r²SCAN single point with independent-particle optics (8 atoms, 616 k-points, 308-point k-mesh for the optics, 85 bands, k·p interpolation between the k-points): 70 s on 4 vCPUs (AMD EPYC)."]}}